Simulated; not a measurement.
{"formula": "CsNaTiO3", "space_group": "Cmcm", "property": "lattice thermal conductivity", "of": {"temperature_K": 300}, "method": {"name": "the phonons' Boltzmann equation with three-phonon, four-phonon and isotope scattering, and wave-like tunnelling between branches, on forces from r²SCAN", "program": "The DFT code, phono3py 4.13 and FourPhonon 1.3, with our own scripts for the force constants", "known_error": "In our test of r²SCAN near 300 K on 44 crystals that are bonded in three dimensions, it lay typically 13% above single crystals' measured values and 50% above polycrystals', and one in ten was off by a factor of 2."}, "notes": ["The crystal is taken as perfectly ordered, and any mixing of its elements on one kind of site, as in a solid solution, would usually lower the conductivity, and greatly if their masses differ widely.", "The conductivity is a mean over directions, for the perfect lattice as it is at 0 K, whether or not that survives to this temperature.", "The force constants were fitted to the forces in 118 randomly displaced supercells, with Born charges found by perturbation theory with r²SCAN.", "The strongest bonds set the cubic forces' share, which says little of a loosely held atom.", "The carriers' medians are weighted by the heat that each mode carries, and that of the free path needn't be the product of the other two. These medians follow whichever modes still carry the heat, so more scattering can raise them.", "The carriers' speed along a direction is only its part that way, and the figures that name no direction are of the mean.", "Branches are counted from the lowest at each wavevector.", "The phonons' mesh has 810 wavevectors, and a listed mode's share of the heat is that of all its equivalent wavevectors together. The modes nearest Γ also stand for the longer waves that the mesh misses, so their shares, and those of the lowest frequencies, depend on the mesh.", "Tunnelling between branches is in the conductivity, and is left out of the shares of the heat and of the medians.", "An element's sites are numbered in the order in which the structure lists them.", "Wavevectors q are in the reciprocal axes of the conventional cell.", "The remaining notes are on the crystal's structure and ground state.", "In a wide-gap oxide of Ti, V, Nb, Ta, Mo or W, the gap in r²SCAN is typically 0 to 15% below the measured edge of absorption, by our tests."], "structure": {"cell": {"a": 6.007, "b": 11.207, "c": 5.627}, "sites": [["Cs", "4c", 0, 0.2317, 0.25], ["Na", "4c", 0, 0.9265, 0.25], ["Ti", "4c", 0, 0.5484, 0.25], ["O", "4c", 0, 0.7045, 0.25], ["O", "8e", 0.2885, 0, 0]], "relaxed_in": "r²SCAN", "starting_structure": "a calculated one from the Materials Project"}, "values": {"conductivity_W_per_m_K": 4.5, "conductivity_by_axis_W_per_m_K": {"a": 3.9, "b": 2.1, "c": 7.5}, "isotopically_pure_conductivity_W_per_m_K": 4.5, "conductivity_in_100_nm_grains_W_per_m_K": 3.5, "conductivity_by_axis_within_one_100_nm_grain_W_per_m_K": {"a": 2.9, "b": 1.4, "c": 6.2}, "frequency_below_which_heat_is_carried_in_100_nm_grains_cm-1": {"50%": 88, "90%": 449}, "percent_of_heat_by_the_lowest_three_branches_in_100_nm_grains": 40, "lattice_thermal_diffusivity_mm2_per_s": 2.1, "isochoric_heat_capacity_MJ_per_m3_K": 2.14, "heat_carriers": {"median_free_path_nm": 13, "median_speed_km_per_s": 2.7, "median_lifetime_ps": 6.6, "percent_of_heat_capacity_that_carries_half_the_heat": 2.4}, "heat_carriers_along_the_best_direction": {"median_speed_km_per_s": 3.6, "median_lifetime_ps": 2.2, "percent_of_heat_capacity_that_carries_half_the_heat": 2.1}, "heat_carriers_along_the_worst_direction": {"median_speed_km_per_s": 1.8, "median_lifetime_ps": 14, "percent_of_heat_capacity_that_carries_half_the_heat": 0.25}, "frequency_below_which_heat_is_carried_cm-1": {"50%": 56, "90%": 415}, "percent_of_heat_by_frequency_cm-1": {"0 to 100": 61, "100 to 200": 14, "200 to 300": 5, "300 to 400": 9, "400 to 500": 6, "500 to 600": 4, "over 600": 1}, "percent_of_heat_by_branch": {"1": 18, "2": 20, "3": 11, "4": 8, "5": 2, "6": 2, "7 to 36": 39}, "modes_that_carry_the_most_heat": [{"branch": 4, "at": "q = (0, 0, 1/9)", "equivalent_wavevectors": 2, "frequency_cm-1": 44, "speed_km_per_s": 5.7, "lifetime_ps": 37, "percent_of_heat": 3.1}, {"branch": 2, "at": "q = (1/9, 1/5, 1/9)", "equivalent_wavevectors": 8, "frequency_cm-1": 36, "speed_km_per_s": 3.6, "lifetime_ps": 26, "percent_of_heat": 2.4}, {"branch": 4, "at": "q = (0, 1/5, 1/9)", "equivalent_wavevectors": 4, "frequency_cm-1": 47, "speed_km_per_s": 5.1, "lifetime_ps": 21, "percent_of_heat": 2.2}, {"branch": 3, "at": "q = (1/9, 1/5, 0)", "equivalent_wavevectors": 4, "frequency_cm-1": 38, "speed_km_per_s": 4.6, "lifetime_ps": 25, "percent_of_heat": 2.1}, {"branch": 2, "at": "q = (1/9, 0, 1/9)", "equivalent_wavevectors": 4, "frequency_cm-1": 33, "speed_km_per_s": 4.3, "lifetime_ps": 23, "percent_of_heat": 1.8}, {"branch": 3, "at": "q = (1/9, 0, 1/9)", "equivalent_wavevectors": 4, "frequency_cm-1": 45, "speed_km_per_s": 5.1, "lifetime_ps": 16, "percent_of_heat": 1.8}, {"branch": 3, "at": "q = (1/9, 0, 0)", "equivalent_wavevectors": 2, "frequency_cm-1": 34, "speed_km_per_s": 5.2, "lifetime_ps": 26, "percent_of_heat": 1.6}, {"branch": 1, "at": "q = (0, 1/5, 0)", "equivalent_wavevectors": 2, "frequency_cm-1": 13, "speed_km_per_s": 2.1, "lifetime_ps": 140, "percent_of_heat": 1.5}], "heat_capacity_weighted_anharmonic_linewidth_percent_of_frequency": 2.7, "cubic_forces_at_classical_thermal_displacements_percent_of_harmonic": 17, "four_phonon_percent_of_heat_carrying_phonons_scattering": 11, "tunnelling_percent_of_conductivity": 7}, "ground_state": {"method": "r²SCAN", "program": "dft", "energy_above_hull_meV_per_atom": 0, "magnetic_order": "none"}, "notes_on_the_results": {"notes": ["The conductivity would be 14% higher without four-phonon scattering, and 1% lower in the relaxation-time approximation.", "Our own correction for the longest sound waves, which phono3py's mesh samples poorly, gives 9% of the conductivity.", "The grains' walls are taken to scatter every phonon. The conductivity in grains includes 0.30 W/(m K) of tunnelling, which was calculated again with the walls' scattering added to the modes' widths. The values by axis within one grain include tunnelling.", "Tunnelling isn't calculated again for the mean values without four-phonon scattering and with one isotope of each element, but is held at 0.30 W/(m K).", "By the fitted force constants, the lowest optical mode at Γ is 41 cm⁻¹, moving the atoms mostly along a, with 72% of its kinetic energy on Cs and 21% on O (12% on O1); and the lowest mode of the waves that double the cell, at q = (0, 0, 1/2), is 32 cm⁻¹, moving the atoms mostly along a, with 69% of its kinetic energy on Cs and 17% on O. Under 40 cm⁻¹ the fit can be off by tens of cm⁻¹, and can hide a weak instability. A mode can be low because its atoms are heavy, so these shares needn't show which atom is held most loosely.", "A separate calculation of its harmonic spectrum, by frozen waves, found no imaginary mode at its own wavevectors."]}, "run_times": {"this_property": ["Drawing of randomly displaced supercells: 2 s on 4 vCPUs (AMD EPYC).", "r²SCAN single point, 92 runs: from 9 s (36 atoms, 4 k-points) to 24 s (60 atoms, 4 k-points) on 4 vCPUs (AMD EPYC), summing to 25 min.", "r²SCAN single point, 30 runs: from 7 s (48 atoms, 2×2×2 k-mesh) to 13 s (36 atoms, 18 k-points) on 16 vCPUs (AMD EPYC), summing to 4.7 min.", "r²SCAN DFPT permittivity and Born charges with their ground state (12 atoms, 48 k-points, further k-points of its own for the field's response): 11 s on 16 vCPUs (AMD EPYC).", "phono3py and FourPhonon, phonon Boltzmann transport with three-phonon scattering and randomly sampled four-phonon processes, after a fit of force constants to given forces (12 atoms, 810 three-phonon q-points): 5.2 min on 16 vCPUs (AMD EPYC).", "Together these used 4.3 vCPU-hours."]}}